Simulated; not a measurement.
{"formula": "CdZnS2", "space_group": "Pna2_1", "property": "piezoelectric response", "method": {"name": "r²SCAN, from the Berry phases and stresses of strained cells, the Born charges and the vibrations at Γ, at 0 K", "program": "dft", "known_error": "In our tests of r²SCAN on three crystals like wurtzite, d₃₃ was 2 to 20% from the measured one, and a soft crystal's coefficients, or those whose electrons' and atoms' parts largely cancel, can be much further off."}, "notes": ["The coefficients are the independent ones of one domain, in Voigt's notation, with x along a and y in the plane of a and b. e is for a held strain, and d for a free crystal.", "The remaining notes are on the crystal's structure and ground state.", "The gap in r²SCAN is typically 20 to 30% too narrow, by our tests."], "values": {"largest_longitudinal_e_C_per_m2": 0.35, "largest_longitudinal_d_pC_per_N": 5.2, "largest_shear_d_pC_per_N": 8.6, "size_of_hydrostatic_d_pC_per_N": 0.6, "largest_longitudinal_g_mV_m_per_N": 61.5, "largest_thickness_coupling_k2_percent": 1.2, "largest_shear_thickness_coupling_k2_percent": 2.6, "largest_clamped_film_e31f_C_per_m2": 0.36, "largest_harvesting_figure_GPa": 1.6, "e_C_per_m2": {"e15": 0.18, "e24": 0.17, "e31": 0.21, "e32": 0.23, "e33": -0.35}, "d_pC_per_N": {"d15": 8.6, "d24": 7.7, "d31": 2.7, "d32": 3.1, "d33": -5.2}, "elastic_constants_GPa": {"C11": 101, "C12": 56.3, "C13": 45.0, "C22": 103, "C23": 47.5, "C33": 119, "C44": 21.6, "C55": 20.4, "C66": 24.1}}, "structure": {"cell": {"a": 6.866, "b": 7.988, "c": 6.5}, "sites": [["Cd", "4a", 0.0876, 0.1235, 0], ["Zn", "4a", 0.0781, 0.6261, -0.0003], ["S", "4a", 0.0678, 0.6115, 0.6402], ["S", "4a", 0.097, 0.1386, 0.6083]], "relaxed_in": "r²SCAN", "starting_structure": "a calculated one from the Alexandria database"}, "ground_state": {"method": "r²SCAN", "program": "dft", "energy_above_hull_meV_per_atom": 6, "magnetic_order": "none"}, "notes_on_the_results": {"notes": ["The longitudinal e is largest in size along c, at −0.35 C/m². Of that, +0.69 comes from the electrons with the atoms held, and −1.04 from the atoms' shifts, to which the vibration at 244 cm⁻¹ (74% S, 16% Zn and 10% Cd, by kinetic energy) gives −0.89.", "A plate's most nearly longitudinal thickness vibration has a coupling k² of up to 1.2%, with the plate's normal along c. Along it, the static permittivity with the cell held is 9.2, and the stiffness against stretching is 119 GPa. A shear thickness vibration's k² is up to 2.6%, with the normal along (x, y, z) = (0.00, 0.53, 0.85). Its motion is along (x, y, z) = (0.00, 0.90, −0.44), with an e of 0.25 C/m² in size and a stiffness at zero field of 29.1 GPa. The static permittivity along that normal is 9.1.", "In a film that its substrate holds in the plane, the transverse coefficient e₃₁,f, which is the charge on its faces for a stretch in the plane, is up to 0.36 C/m² in size, with the film's normal along c. With that normal, e₃₁,f is +0.36 C/m² for a stretch along (x, y, z) = (0.00, 1.00, 0.00), against +0.35 for one across that. Of the +0.36, −0.62 comes from the electrons with the atoms held, and +0.98 from the atoms' shifts, to which the vibration at 244 cm⁻¹ (74% S, 16% Zn and 10% Cd, by kinetic energy) gives +0.94. The harvesting figure e₃₁,f²/ε is up to 1.6 GPa, with the normal along c, where the film's relative permittivity is 9.3.", "In size, the largest longitudinal d is 5.2 pC/N, along c. The largest voltage coefficient g of a plate with electrodes on its faces, which is d over the free crystal's permittivity, both along its normal, is 61.5 mV m/N, along c. The largest shear coefficient of any cut is 8.6 pC/N in size, with the field along a, and the shear in a plane that contains the field. The hydrostatic coefficient, which is the polarisation that an equal pressure on all sides gives, is 0.6 pC/N in size. For a field along the polar axis, in whichever sense gives the larger result, the least of the three principal strain coefficients is −3.1 pC/N."]}, "run_times": {"this_property": ["r²SCAN DFPT Γ-point phonons, permittivity and Born charges with their ground state (16 atoms, 48 k-points, 150-point k-mesh for the density and further k-points of its own for the field's response): 2.8 min on 16 vCPUs (AMD EPYC).", "r²SCAN single point with Berry-phase polarisation, 7 runs (16 atoms, 4×4×4 k-mesh): 78 to 97 s each on 4 vCPUs (AMD EPYC), summing to 10 min.", "Together these used 85 vCPU-minutes."]}}